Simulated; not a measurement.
{"formula": "Ga4SnSe7", "space_group": "Pc", "property": "relaxed structure and ground state", "method": {"name": "optB88-vdW", "program": "VASP 6.6.1", "in_general": "The crystal is relaxed with density functional theory in VASP, a plane-wave PAW code, using optB88-vdW, a nonlocal van der Waals functional, with spin. DFT starts from a learned potential's guess (PET-MAD or PET-OMat) where that lies near the starting structure, and from the starting structure too where the guess goes far. A few collinear magnetic orders are tried wherever a moment survives, and the relaxation keeps the starting symmetry unless such an order lowers it. All this is at 0 K, for perfectly ordered crystals, without zero-point energy, spin–orbit coupling or a Hubbard U. VASP gives the energies, forces and stresses, and our own optimiser moves the atoms and the cell, with the stress corrected for the finite cutoff."}, "values": {"volume_Å3_per_atom": 27.34, "density_g_per_cm3": 4.81, "formation_energy_eV_per_atom": -0.566, "band_gap_eV": 1.55, "least_direct_gap_eV": 1.55, "magnetic_order": "none"}, "structure": {"cell": {"a": 7.687, "b": 6.757, "c": 13.204, "beta": 106.95}, "sites": [["Ga", "2a", 0, 0.0624, 0], ["Ga", "2a", 0.2509, 0.4238, 0.5078], ["Ga", "2a", 0.3742, 0.2471, 0.2429], ["Ga", "2a", 0.5039, 0.0733, 0.0025], ["Sn", "2a", 0.8451, 0.3702, 0.1949], ["Se", "2a", 0.0912, 0.0584, 0.1949], ["Se", "2a", 0.2104, 0.2444, 0.9206], ["Se", "2a", 0.3851, 0.4124, 0.6957], ["Se", "2a", 0.4915, 0.2698, 0.4398], ["Se", "2a", 0.612, 0.0503, 0.1971], ["Se", "2a", 0.7294, 0.2718, 0.9536], ["Se", "2a", 0.9524, 0.277, 0.4363]], "relaxed_in": "optB88-vdW", "starting_structure": "a measured one from the Crystallography Open Database", "before_relaxation": {"space_group": "Pc", "cell": {"a": 7.577, "b": 6.666, "c": 13.023, "beta": 106.68}, "sites": [["Ga", "2a", 0, 0.0616, 0], ["Ga", "2a", 0.2491, 0.4235, 0.5075], ["Ga", "2a", 0.3723, 0.2482, 0.2421], ["Ga", "2a", 0.5039, 0.0732, 0.0023], ["Sn", "2a", 0.8464, 0.3718, 0.1912], ["Se", "2a", 0.09, 0.0601, 0.1941], ["Se", "2a", 0.2121, 0.2449, 0.9241], ["Se", "2a", 0.3688, 0.412, 0.6948], ["Se", "2a", 0.4854, 0.2689, 0.439], ["Se", "2a", 0.6092, 0.056, 0.1958], ["Se", "2a", 0.7288, 0.2666, 0.9505], ["Se", "2a", 0.9546, 0.2755, 0.4351]]}}, "measured": ["Measured at an unlisted temperature: a = 7.577 Å, b = 6.666 Å, c = 13.023 Å and β = 106.68° (Luo et al., Chemistry of Materials, 2014; COD 4001921). The relaxed volume is 4.1% larger. In the measured cell, the relaxed fractional coordinates put every atom within 0.11 Å of its measured place."], "notes_on_the_results": {"notes": ["Relaxed Ga₄SnSe₇: space group Pc, 24 atoms in the primitive cell, 27.34 Å³ per atom, 4.81 g/cm³", "Neighbours: Ga1, Ga2, Ga3 and Ga4 have 4 Se at 2.39 to 2.51 Å [GaSe₄ tetrahedron, angles 101 to 122°]. Sn has 4 Se at 2.81 to 3.12 Å [SnSe₄, all to one side, with angles of 79 to 156°]. Se1, Se5, Se6 and Se7 have 2 Ga at 2.42 to 2.47 Å (100 to 104° apart) and 1 Sn at 2.81 to 3.12 Å. Se2 and Se4 have 3 Ga at 2.45 to 2.51 Å. Se3 has 2 Ga at 2.39 Å (102° apart). The shortest Ga–Sn distance is 3.67 Å and Ga–Ga 3.71 Å.", "Formation energy: −0.566 eV per atom, from α-Ga (space group Cmce), grey Sn (space group Fd-3m) and trigonal Se (space group P3_121).", "Magnetism: no moments survive from a start with parallel spins.", "Band gap (optB88-vdW): 1.55 eV, direct, at Γ."]}, "run_times": {"this_calculation": ["The learned potential PET-MAD, first guess at the structure, which DFT may not use (24 atoms): 11 s on 4 vCPUs (AMD EPYC).", "VASP, optB88-vdW single point, 2 runs (24 atoms): 90 s (12 k-points, spin-polarised, light settings) and 2.7 min (36 k-points) on 32 vCPUs (AMD EPYC).", "The learned potential PET-OMat, finite-difference Hessian to precondition DFT's relaxation (24 atoms): 14 s on 4 vCPUs (AMD EPYC).", "VASP, optB88-vdW relaxation (24 atoms, 12 k-points, 5 steps): 7.1 min on 32 vCPUs (AMD EPYC).", "VASP, optB88-vdW single point with band energies (24 atoms, 18 k-points, bands at 111 k-points): 11 min on 32 vCPUs (AMD EPYC).", "Together these used 12 vCPU-hours."]}}